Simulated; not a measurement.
{"formula": "Pb7Br2F12", "space_group": "P-6", "property": "Pockels effect", "method": {"name": "r²SCAN perturbation theory for χ⁽²⁾, the Raman tensors, the Born charges and the vibrations at Γ, in a clamped cell at 0 K and at low optical frequency", "program": "The DFT code, with our own scripts for combining those by Veithen, Gonze and Ghosez's formula", "known_error": "In our tests of χ⁽²⁾, from which the electrons' part follows, on 17 crystals with gaps over 1.5 eV in r²SCAN, a main entry was typically 15% from the one measured with infrared light and at worst 3 times it, in NaNO₂, and small entries were far rougher."}, "notes": ["The electrons' response keeps r²SCAN's own gap, which is about 4.5 eV on its k-mesh, though a mesh can miss the band edges. The electrons' part of r doesn't rest on the vibrations, and is given for its own best directions.", "The values leave out spin–orbit coupling.", "The remaining notes are on the crystal's structure and ground state.", "Without spin–orbit coupling, the gap in r²SCAN of a halide of Tl or Pb is typically about 10% too narrow.", "With spin–orbit coupling a gap in r²SCAN is usually too narrow, so it needn't be nearer the real one than the gap without."], "values": {"largest_r_pm_per_V": null, "largest_n3r_pm_per_V": null, "largest_n3r_over_the_permittivity_along_the_field_pm_per_V": null, "largest_electrons_part_pm_per_V": 0.13, "refractive_indices_for_light_polarised": {"across c": 1.946, "along c": 2.004}}, "structure": {"cell": {"a": 10.349, "c": 4.011}, "sites": [["Pb", "1a", 0, 0, 0], ["Pb", "3j", 0.4099, 0.0993, 0], ["Pb", "3k", 0.1062, 0.7133, 0.5], ["Br", "1c", "1/3", "2/3", 0], ["Br", "1f", "2/3", "1/3", 0.5], ["F", "3j", 0.1165, 0.276, 0], ["F", "3j", 0.4337, 0.3852, 0], ["F", "3k", 0.0402, 0.4247, 0.5], ["F", "3k", 0.2049, 0.1267, 0.5]], "relaxed_in": "r²SCAN", "starting_structure": "a measured one from the Crystallography Open Database"}, "ground_state": {"method": "r²SCAN", "program": "dft", "energy_above_hull_meV_per_atom": 0, "magnetic_order": "none"}, "notes_on_the_results": {"notes": ["No r is given. A vibration at Γ is imaginary, at 48i cm⁻¹, so in r²SCAN the crystal would distort, unless zero-point motion or heat holds it. The ions' response is given only at a minimum. That vibration's kinetic energy is 76% Pb and 23% F. Moving the atoms along the vibration at 48i cm⁻¹ would lower the space group to P3."]}, "run_times": {"this_property": ["r²SCAN DFPT Raman tensors and χ⁽²⁾ with their ground state (21 atoms, 16 k-points, 63-point k-mesh for the density and further k-points of its own for the field's response): 2.2 min on 16 vCPUs (AMD EPYC).", "r²SCAN DFPT Γ-point phonons, permittivity and Born charges with their ground state (21 atoms, 54 k-points, further k-points of its own for the field's response): 79 s on 16 vCPUs (AMD EPYC).", "Together these used 56 vCPU-minutes."]}}